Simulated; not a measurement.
{"material": "amorphous Si₈₈Zr₁₂ oxynitride with 83% N", "nominal_atomic_percent": {"N": 48.61, "O": 9.96, "Si": 36.46, "Zr": 4.97}, "how_its_cells_were_made": "The learned potential PET-MAD-S 1.6 cooled 6 melts of about 99 atoms (starting temperature 3500 to 4200 K) at 77 to 92 K/ps, with its pressure corrected to DFT's, to 45% of their starting temperature, and then to 300 K in a few ps. VASP, in r²SCAN+rVV10 without spin, then relaxed each glass's atoms and volume at 0 K. Springs kept the hot anions from pairing. So fast a quench leaves more disorder than a real glass has, and the composition may really crystallise or unmix.", "cell": "Number 6 of 6. One cell's values scatter about the glass's.", "atoms_in_the_cell": {"N": 50, "O": 9, "Si": 37, "Zr": 5}, "structure": {"method": "A learned potential's quench, last relaxed in r²SCAN+rVV10 by our DFT code.", "cubic_cell_side_angstrom": 10.436, "positions_angstrom": {"N": [[4.43, 10.07, 6.72], [1.49, 9.63, 4.3], [9.53, 9.3, 8.75], [7.48, 1.61, 4.86], [5.54, 7.74, 0.99], [0.82, 6.39, 8.57], [7.83, 6.53, 8.6], [10.2, 1.18, 3.51], [7.99, 6.96, 5.71], [8.17, 0.77, 8.11], [9.49, 2.56, 5.87], [3.76, 6.24, 1.8], [4.36, 2.72, 0.04], [5.58, 7.2, 5.89], [7.12, 2.46, 10.3], [4.61, 2.49, 6.04], [5.24, 0.41, 3.51], [9.84, 5.67, 3.94], [2.69, 1.38, 2.9], [1.44, 10.36, 9.88], [3.09, 1.86, 8.39], [6.06, 4.88, 0.62], [2.9, 6.38, 6.8], [1.31, 5.32, 0.74], [9.63, 0.94, 0.53], [7.39, 9.91, 0.02], [3.35, 9.15, 2.2], [5.32, 4.93, 7.65], [6.31, 5.97, 3.23], [3.49, 7.75, 4.45], [2.6, 7.71, 10.29], [5.04, 0.53, 1.05], [9.21, 6.2, 1.55], [10.0, 3.41, 1.71], [0.34, 7.54, 5.94], [1.52, 2.84, 10.01], [7.46, 3.29, 7.64], [5.67, 3.05, 2.78], [4.06, 9.79, 9.36], [6.78, 4.17, 5.3], [6.68, 8.81, 7.86], [9.48, 8.43, 3.64], [1.73, 2.0, 5.28], [5.57, 1.27, 8.49], [9.66, 10.23, 5.85], [6.57, 8.62, 3.78], [3.19, 5.07, 9.24], [7.78, 1.2, 2.23], [4.21, 4.86, 5.01], [1.39, 7.13, 2.75]], "O": [[10.17, 8.5, 0.63], [9.84, 4.47, 9.47], [8.02, 3.91, 3.03], [1.94, 8.74, 7.84], [1.08, 3.75, 7.4], [9.63, 5.24, 6.73], [0.47, 1.28, 7.76], [4.6, 7.46, 8.42], [2.23, 4.37, 3.15]], "Si": [[4.39, 1.3, 7.21], [9.14, 1.15, 4.88], [6.74, 7.13, 4.49], [6.52, 1.56, 3.41], [1.45, 0.89, 3.95], [7.87, 1.03, 0.52], [2.03, 6.15, 9.89], [5.51, 6.14, 1.66], [1.52, 7.33, 7.16], [10.26, 9.91, 10.29], [5.75, 3.22, 0.93], [9.57, 6.34, 5.5], [7.03, 7.26, 7.12], [0.44, 3.89, 0.35], [6.57, 4.34, 3.62], [4.96, 9.06, 8.05], [2.21, 5.69, 2.24], [0.64, 2.52, 6.42], [9.28, 4.78, 2.58], [7.08, 1.96, 8.57], [3.81, 7.85, 1.12], [9.53, 1.75, 2.08], [7.81, 2.99, 5.98], [10.07, 7.11, 2.86], [10.41, 8.94, 4.91], [2.33, 8.4, 3.42], [3.14, 3.34, 9.5], [7.76, 9.66, 8.84], [3.93, 0.39, 2.33], [1.58, 1.42, 9.08], [0.1, 4.91, 8.0], [2.51, 9.13, 9.34], [3.98, 6.49, 5.42], [4.59, 0.99, 9.9], [9.62, 0.13, 7.51], [5.25, 4.07, 6.14], [4.03, 5.97, 8.03]], "Zr": [[3.31, 3.06, 4.25], [4.9, 9.25, 4.84], [6.37, 9.4, 1.87], [9.42, 6.93, 10.05], [6.88, 4.78, 9.03]]}}, "density": {"method": "The volume that VASP's r²SCAN+rVV10 gave after the learned potential's quench.", "known_error": "It was 4% from the measured density (root mean square) in 45 oxide glasses and dense films.", "g_per_cm3": 3.42}, "thermal_conductivity": {"method": "Calculated by the harmonic theory of Allen and Feldman, in r²SCAN+rVV10 without spin, by our plane-wave PAW DFT code. That relaxed the cell's atoms again at its volume, to 0.003 eV/Å, and found its force constants by perturbation theory, at 500 eV and Γ. They were interpolated to 4×4×4 wavevectors, with the long-ranged forces of the Born charges. A mode's diffusivity sums its couplings to the others by the heat flux, and we gave that sum's delta function a Gaussian's standard deviation of 1.7 meV, which is four spacings of the lower half of the modes. The modes have Bose–Einstein statistics, and the structure is frozen at every temperature. Anharmonicity, the long free paths of sound waves, any electrons' heat and a film's interfaces are left out.", "known_error": "It usually reads low, and it failed its check on films. For about 55 bulk oxide glasses at room temperature, it gave a median 0.8 of the measured value, and 0.65 to 1.1 for eight in ten. About a quarter of those were measured as diffusivities, which we multiplied by our own heat capacities. For 19 oxide and nitride films the median was 0.8 too, but that range was 0.5 to 1.6, and it predicted the changes between one laboratory's films no better than assuming none. In–Zn and In–Ga–Zn oxides read 0.45 to 0.75, and no oxide of Hf or Zr could be checked. Other temperatures are nearly unchecked, and the cold values can be much lower still, as Si₃N₄'s was at 100 K.", "cautions": ["Some of these results are doubtful; see the notes after them."], "at_300_k_w_per_m_k": 1.21, "along_x_y_and_z_at_300_k_w_per_m_k": [1.13, 1.24, 1.25], "by_temperature_w_per_m_k": {"100 K": 0.44, "150 K": 0.709, "200 K": 0.921, "250 K": 1.08, "300 K": 1.21, "400 K": 1.37, "500 K": 1.48, "600 K": 1.54}, "notes_on_the_results": {"cautions": ["In this cell, halving or doubling the Gaussian changes the value at 100 K by 13%."]}}, "dielectric_response": {"method": "Perturbation theory in r²SCAN+rVV10 by our DFT code, on a shifted 2×2×2 mesh, with the ions' part from the harmonic modes at Γ. One soft mode can dominate that part in a cell.", "known_error": "These weren't themselves checked against measurements. In 356 oxide cells both constants were a median 2% above those of a method in VASP, whose static constant erred by about 25% against measured oxides. That one was 1.6 to 1.8 times too high for five of nine films with much La or Zr, and only 0.4 to 0.6 of the four highest measured constants, those of Nb₂O₅, SrTa₂O₆, LaLuO₃ and a bismuth borate.", "electronic_dielectric_constant": 4.42, "static_dielectric_constant": 10.3, "mean_born_charges_e": {"N": -2.57, "O": -2.16, "Si": 3.38, "Zr": 4.57}}, "run_times": ["r²SCAN+rVV10 relaxation, perturbation theory with a field and Allen–Feldman sums in our DFT code (101 atoms): 332 s on 16 vCPUs (AMD EPYC)."]}